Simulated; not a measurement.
{"formula": "La2Fe2C2N", "space_group": "C2/m", "property": "electric field gradients and quadrupole couplings", "method": {"name": "r²SCAN", "program": "dft", "known_error": "In our tests on 74 crystals, none a known magnet or with a U, 83 quadrupole couplings lay typically 10% from the measured ones, but small ones can be far off, and in four salts with nearly degenerate d orbitals Fe's Mössbauer splittings were mostly 1.6 to 3 times too large."}, "notes": ["The gradients are for atoms at rest. Vzz is the tensor's principal value of largest size. A coupling is the size of eQVzz/h, for the isotope's tabulated quadrupole moment Q (Stone, IAEA, INDC(NDS)-0833, 2021).", "The gradients are those of the magnetic state, whose order, uneven filling of the orbitals or slight distortion can give a site a gradient or an asymmetry that the structure's symmetry forbids. Where it makes a site's atoms differ, the largest is given. An NQR line leaves out the hyperfine field of that order, which would split it.", "The remaining notes are on the crystal's structure and ground state.", "A non-collinear magnetic order, of which none was calculated, may be lower.", "r²SCAN can give a metal moments that are too large, or that the real one lacks, and can choose the wrong order.", "r²SCAN puts the magnetic metals Cr, Fe and Co too low in energy beside many of their compounds, so this crystal's energy above the hull may be too high."], "caution": "Some of these results are doubtful; see the notes after them.", "values": {"sites": {"La": {"Vzz_1e21_V_per_m2": 11.7, "asymmetry": 0.64, "isotope": "139La", "quadrupole_coupling_size_MHz": 58.2, "highest_NQR_line_MHz": 11.9}, "Fe": {"Vzz_1e21_V_per_m2": 2.82, "asymmetry": 0.41}, "C": {"Vzz_1e21_V_per_m2": -0.93, "asymmetry": 0.99}, "N": {"Vzz_1e21_V_per_m2": 1.42, "asymmetry": 0.6, "Vzz_axis": "at 19° to its shortest bond (to Fe)", "isotope": "14N", "quadrupole_coupling_size_MHz": 0.702, "highest_NQR_line_MHz": 0.631}}}, "structure": {"cell": {"a": 10.496, "b": 3.498, "c": 6.445, "beta": 122.42}, "sites": [["La", "4i", 0.4358, 0, 0.6731], ["Fe", "4i", 0.2031, 0, 0.0822], ["C", "4i", 0.1973, 0, 0.7622], ["N", "2a", 0, 0, 0]], "relaxed_in": "r²SCAN", "starting_structure": "a calculated one from the Alexandria database"}, "ground_state": {"method": "r²SCAN", "program": "dft", "energy_above_hull_meV_per_atom": 196, "magnetic_order": "antiferromagnetic"}, "notes_on_the_results": {"notes": ["By Löwdin's projections, N's p orbital along the axis of Vzz holds 1.38 electrons, and the two across it 1.40 each on average. These counts move charge from anions to cations, so they compare only between sites with like neighbours, and to about 0.03 electron. In our tests an imbalance of under 0.2 electron followed the gradient poorly.", "At La, Fe and C, a coarser mesh of k-points may change the gradient by up to a quarter, or by 0.04 × 10²¹ V/m² where it is small.", "Where the asymmetry is near 1, Vzz's sign and axis say little.", "The remaining notes are on the crystal's structure and ground state.", "In its magnetic order, a distortion strains the crystal by up to 1.1% and shifts atoms by up to 0.04 Å, which is averaged out in the structure that is given."]}, "run_times": {"this_property": ["r²SCAN single point with electric field gradients, 2 runs (14 atoms, spin-polarised): 51 s (490 k-points) and 2.8 min (1,053 k-points) on 16 vCPUs (Intel Xeon).", "r²SCAN single point (14 atoms, 640 k-points, spin-polarised): 97 s on 16 vCPUs (Intel Xeon).", "Together these used 83 vCPU-minutes."]}}